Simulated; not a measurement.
{"formula": "Sr2AuZn3Sn4", "space_group": "P-4m2", "property": "electric field gradients and quadrupole couplings", "method": {"name": "r²SCAN", "program": "dft", "known_error": "These runs use's own PAW data, which differ from the ground state's."}, "notes": ["The gradients are for atoms at rest. Vzz is the tensor's principal value of largest size. A coupling is the size of eQVzz/h, for the isotope's tabulated quadrupole moment Q (Stone, IAEA, INDC(NDS)-0833, 2021). A site's number counts its element's sites in the structure's order.", "Spin–orbit coupling is left out, which can move the gradients at and beside Au and Sn. In our tests it moved some heavy elements' by next to nothing, and Bi's in Bi₂Se₃ by over half.", "The remaining notes are on the crystal's structure and ground state.", "r²SCAN puts grey tin, the reference for Sn, about 0.1 eV per atom too far below white tin, the metal (against the real difference in Mehl et al., arXiv:2010.07168). So a metal's formation energy can be about 0.1 eV too high for each Sn atom, as our fit to measured intermetallics also finds, with a wide scatter. That changes its energy above the hull only where elemental Sn is a competing phase."], "values": {"sites": {"Sr": {"Vzz_1e21_V_per_m2": 1.13, "asymmetry": 0.78, "isotope": "87Sr", "quadrupole_coupling_size_MHz": 8.35, "highest_NQR_line_MHz": 1.32}, "Au": {"Vzz_1e21_V_per_m2": -9.28, "asymmetry": 0.0, "Vzz_axis": "along c", "isotope": "197Au", "quadrupole_coupling_size_MHz": 123, "highest_NQR_line_MHz": 61.3}, "Zn1": {"Vzz_1e21_V_per_m2": -3.08, "asymmetry": 0.0, "isotope": "67Zn", "quadrupole_coupling_size_MHz": 9.08, "highest_NQR_line_MHz": 2.72}, "Zn2": {"Vzz_1e21_V_per_m2": -2.88, "asymmetry": 0.05, "isotope": "67Zn", "quadrupole_coupling_size_MHz": 8.51, "highest_NQR_line_MHz": 2.55}, "Sn1": {"Vzz_1e21_V_per_m2": -18.2, "asymmetry": 0.0}, "Sn2": {"Vzz_1e21_V_per_m2": -18.4, "asymmetry": 0.0}, "Sn3": {"Vzz_1e21_V_per_m2": -2.49, "asymmetry": 0.78}}}, "structure": {"cell": {"a": 4.668, "c": 11.265}, "sites": [["Sr", "2g", 0, 0.5, 0.2405], ["Au", "1a", 0, 0, 0], ["Zn", "1b", 0.5, 0.5, 0], ["Zn", "2g", 0, 0.5, 0.6362], ["Sn", "1c", 0.5, 0.5, 0.5], ["Sn", "1d", 0, 0, 0.5], ["Sn", "2g", 0, 0.5, 0.8682]], "relaxed_in": "r²SCAN", "starting_structure": "a calculated one from the Alexandria database"}, "ground_state": {"method": "r²SCAN", "program": "dft", "energy_above_hull_meV_per_atom": 19, "magnetic_order": "none"}, "notes_on_the_results": {"notes": ["By Löwdin's projections in the DFT code, Au's d orbitals hold 9.68 electrons, and dxy + dx²−y² − (dxz + dyz)/2 − dz² is +0.02, with z along the axis of Vzz. These counts move charge from anions to cations, so they compare only between sites with like neighbours, and to about 0.03 electron. A positive imbalance makes Vzz more positive, but uneven p orbitals, which aren't counted, often outweigh it.", "The gradient at Au is less sure than the known error says. Those of linear gold(I) were 11 to 38% too small, and those of square-planar gold(III) up to 1.9 mm/s off, most of all where the measured one is near zero.", "At Sr, Zn1, Zn2, Sn1, Sn2 and Sn3, a coarser mesh of k-points may change the gradient by up to a quarter, or by 0.04 × 10²¹ V/m² where it is small."]}, "run_times": {"this_property": ["r²SCAN single point with electric field gradients (10 atoms, 1,620 k-points): 80 s on 4 vCPUs (Intel Xeon).", "r²SCAN single point with electric field gradients on a coarser k-mesh as a check (10 atoms, 768 k-points): 47 s on 4 vCPUs (Intel Xeon).", "r²SCAN single point (10 atoms, 384 k-points): 33 s on 4 vCPUs (AMD EPYC).", "Together these used 11 vCPU-minutes."]}}